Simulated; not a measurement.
{"formula": "LiLa2OsO6", "space_group": "P2_1/c", "property": "effective masses", "method": {"name": "r²SCAN without spin–orbit coupling or phonons, as the bare bands' conductivity masses, averaged over each edge's carriers at 300 K", "program": "The DFT code and BoltzTraP2 26.3.1", "known_error": "We have no test on magnets or on bands as narrow as its electrons' and holes', whose masses depend strongly on the functional, and whose real carriers often hop as small polarons."}, "notes": ["A carrier's mass is the harmonic mean over directions.", "The distance to the next band is the least at one k-point, among the states within 0.1 eV of the edge.", "The masses are averaged over magnetic domains.", "Spin–orbit coupling on its heavy atoms can change the masses markedly.", "The moments are held in their order, which a real crystal may have lost at 300 K. Another order, even of nearly the same energy, can halve or double a heavy mass.", "The remaining notes are on the crystal's structure and ground state.", "With spin–orbit coupling a gap in r²SCAN is usually too narrow, so it needn't be nearer the real one than the gap without.", "The magnetic orders were compared without spin–orbit coupling, which is strong on Os, and can change which is lowest.", "r²SCAN can choose the wrong magnetic order, or give one to a crystal that really has none."], "caution": "Some of these results are doubtful; see the notes after them.", "structure": {"cell": {"a": 5.562, "b": 5.674, "c": 9.628, "beta": 125.14}, "sites": [["Li", "2a", 0, 0, 0], ["La", "4e", 0.2396, 0.0479, 0.7489], ["Os", "2d", 0.5, 0, 0.5], ["O", "4e", 0.1745, 0.1979, 0.4578], ["O", "4e", 0.2596, 0.7179, 0.455], ["O", "4e", 0.3399, 0.0208, 0.2578]], "relaxed_in": "r²SCAN", "starting_structure": "a calculated one from the Materials Project"}, "values": {"electron_mass_mₑ": 3.1, "electron_masses_by_direction_mₑ": {"at 23° from [101]": 2.0, "along b": 3.9, "at 12° from [10−1]": 4.8}, "electron_density_of_states_mass_mₑ": 3.2, "effective_density_of_conduction_states_at_300_K_per_cm3": 1.4e+20, "distance_to_the_next_conduction_band_of_its_spin_eV": 0.12, "hole_mass_mₑ": 3.4, "hole_masses_by_direction_mₑ": {"at 19° from the normal to the ab plane": 2.3, "along b": 3.9, "at 19° from a": 5.0}, "hole_density_of_states_mass_mₑ": 3.9, "effective_density_of_valence_states_at_300_K_per_cm3": 1.9e+20, "distance_to_the_next_valence_band_of_its_spin_eV": 0.07}, "ground_state": {"method": "r²SCAN", "program": "dft", "energy_above_hull_meV_per_atom": 0, "magnetic_order": "antiferromagnetic"}, "notes_on_the_results": {"notes": ["The gap of these bands, 1.18 eV, is well under HSE06's, 2.40, so their edges may be other states than the real ones, or have other shapes.", "The magnetic cell is twice as large as the crystal's primitive cell. That folds the bands, so the next band can be the same one, brought from another wavevector.", "The remaining notes are on the crystal's structure and ground state.", "The ground state's band edges weren't searched for again with spin–orbit coupling, so its gap with that may be too wide.", "Without a U, the gap in r²SCAN of a compound with moments on an open d shell can be several times too narrow."]}, "run_times": {"this_property": ["r²SCAN single point with band energies, 5 runs (40 atoms, 96 k-points, spin-polarised): from 79 s (bands at 56 k-points) to 5.4 min (bands at 277 k-points) on 16 vCPUs (AMD EPYC), summing to 18 min.", "BoltzTraP2, band interpolation and Boltzmann transport (40 atoms, 24 bands, 576 irreducible k-points): 12 s on 4 vCPUs (AMD EPYC).", "Together these used 4.8 vCPU-hours."]}}